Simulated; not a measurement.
{"formula": "C16H12Cl3NO3", "space_group": "P-1", "property": "spin–orbit splittings at the band edges", "method": {"name": "r²SCAN with spin–orbit coupling", "program": "dft", "known_error": "In our tests on 11 semiconductors with no atom heavier than tellurium, r²SCAN's split-off energies were typically 5% under the measured ones (in Carrier and Wei, arXiv:cond-mat/0403409), while its gaps are usually too narrow, and its spin splittings have had only one test against measurement (Sakano et al., arXiv:1205.3005)."}, "notes": ["The bands, and so the gap, were made self-consistent with spin–orbit coupling, with no atom moved.", "The crystal has an inversion, which with time reversal keeps every level twofold, so no band's spins are split.", "Coordinates of k are in the reciprocal axes of the conventional cell.", "The remaining notes are on the crystal's structure and ground state.", "In a crystal of molecules, the gap in r²SCAN+rVV10 was typically 35 to 45% narrower than by G₀W₀ in our tests."], "structure": {"cell": {"a": 9.516, "b": 9.696, "c": 10.035, "alpha": 63.84, "beta": 75.57, "gamma": 82.45}, "sites": [["C", "2i", 0.0465, 0.2944, 0.472], ["C", "2i", 0.0634, 0.8018, 0.6723], ["C", "2i", 0.0995, 0.4464, 0.3633], ["C", "2i", 0.1349, 0.2169, 0.595], ["C", "2i", 0.1454, 0.5737, 0.281], ["C", "2i", 0.1533, 0.8292, 0.0656], ["C", "2i", 0.177, 0.1199, 0.3623], ["C", "2i", 0.2015, 0.7236, 0.196], ["C", "2i", 0.2072, 0.9766, 0.9892], ["C", "2i", 0.2839, 0.1624, 0.5381], ["C", "2i", 0.3081, 0.7179, 0.675], ["C", "2i", 0.2924, 0.1078, 0.4233], ["C", "2i", 0.3093, 0.0202, 0.0404], ["C", "2i", 0.3056, 0.7678, 0.2466], ["C", "2i", 0.3437, 0.5532, 0.7783], ["C", "2i", 0.3593, 0.9149, 0.1686], ["H", "2i", 0.0661, 0.695, 0.4737], ["H", "2i", 0.0776, 0.1148, 0.6848], ["H", "2i", 0.0747, 0.7951, 0.0248], ["H", "2i", 0.1427, 0.2953, 0.6438], ["H", "2i", 0.1698, 0.0582, 0.8887], ["H", "2i", 0.1778, 0.0709, 0.2837], ["H", "2i", 0.2972, 0.7893, 0.7362], ["H", "2i", 0.3509, 0.1356, 0.9796], ["H", "2i", 0.344, 0.6849, 0.3462], ["H", "2i", 0.3954, 0.7582, 0.5734], ["H", "2i", 0.3918, 0.0512, 0.3903], ["H", "2i", 0.4416, 0.9463, 0.2073], ["O", "2i", 0.0595, 0.8648, 0.7537], ["O", "2i", 0.1776, 0.7226, 0.6281], ["O", "2i", 0.3874, 0.1565, 0.5937], ["N", "2i", 0.0496, 0.1953, 0.3933], ["Cl", "2i", 0.2121, 0.4876, 0.954], ["Cl", "2i", 0.3476, 0.4274, 0.6907], ["Cl", "2i", 0.5179, 0.5551, 0.81]], "relaxed_in": "r²SCAN+rVV10", "starting_structure": "a measured one from the Crystallography Open Database"}, "values": {"r²SCAN_gap_without_the_coupling_eV": 3.0, "r²SCAN_gap_with_the_coupling_eV": 3.0, "valence_top_at": "zone-boundary point k = (0.5, 0.5, 0)", "conduction_bottom_at": "near k = (−0.08, 0.17, 0.33)", "valence_spin_splitting_meV": 0, "valence_spin_splitting_coefficient_α_eV_Å": 0, "conduction_spin_splitting_meV": 0, "conduction_spin_splitting_coefficient_α_eV_Å": 0}, "ground_state": {"method": "r²SCAN+rVV10", "program": "dft", "energy_above_hull_meV_per_atom": 353, "magnetic_order": "none"}, "notes_on_the_results": {"notes": ["Without the coupling, neither edge is a threefold level that lies clear of the other bands, so no split-off energy is given."]}, "run_times": {"this_property": ["r²SCAN single point, 2 runs (70 atoms): 9 s (12 k-points) and 20 s (60 k-points) on 16 vCPUs.", "r²SCAN single point with band energies, 2 runs (70 atoms, 12 k-points): 26 s (bands at 56 k-points) and 51 s (bands at 68 k-points) on 16 vCPUs.", "r²SCAN+SOC single point with band energies (70 atoms, 12 k-points, with a search for the band edges over many further k-points): 32 s on 16 vCPUs (AMD EPYC).", "Together these used 37 vCPU-minutes."]}}